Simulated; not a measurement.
{"formula": "Sr6SeS5", "space_group": "C2/m", "property": "relaxed structure and formation energy", "method": {"name": "r²SCAN+rVV10", "program": "dft", "known_error": "On compounds with a large volume per atom in our tests, it missed measured formation enthalpies by 0.06 eV per atom and volumes by 1.7% on average. Its competing phases and elements may have used any of our builds. Put on one zero, their energies agreed within 0.13 meV per atom in nine of ten, but about one magnetic run in fifty ended in another state."}, "notes": ["A learned potential took the relaxation's first steps, and DFT finished it. No distortion of lower symmetry was looked for, except any that an order of spins or orbitals brings, so the crystal may be unstable against one.", "The hull is built from a list of measured and predicted phases of these elements, in the same method. Most of those were relaxed by a learned potential and then loosely by DFT, which in a few left the potential's cell as it was.", "A label such as Sr1 counts that element's sites, in the structure's order.", "The formation energy is relative to fcc Sr (ferromagnetic in r²SCAN+rVV10, unlike the real metal; the moments lower that metal by about 8 meV per Sr atom), trigonal Se and orthorhombic S₈.", "Our list of phases has no other structure of this formula, so none was compared.", "The gap in r²SCAN+rVV10 is typically 20 to 30% too narrow, by our tests."], "structure": {"cell": {"a": 7.416, "b": 12.844, "c": 7.414, "beta": 109.48}, "sites": [["Sr", "4i", 0.2543, 0, 0.7466], ["Sr", "8j", 0.2464, 0.3306, 0.7477], ["Se", "2a", 0, 0, 0], ["S", "2d", 0, 0.5, 0.5], ["S", "4g", 0, 0.3333, 0], ["S", "4h", 0, 0.1659, 0.5]], "relaxed_in": "r²SCAN+rVV10", "before_relaxation": {"source": "a calculated one from the Alexandria database", "space_group": "C2/m", "cell": {"a": 7.478, "b": 12.952, "c": 7.476, "beta": 109.48}, "sites": [["Sr", "4i", 0.2546, 0, 0.7464], ["Sr", "8j", 0.2463, 0.3304, 0.7477], ["Se", "2a", 0, 0, 0], ["S", "2d", 0, 0.5, 0.5], ["S", "4g", 0, 0.3334, 0], ["S", "4h", 0, 0.1661, 0.5]]}}, "values": {"formation_energy_eV_per_atom": -2.468, "energy_above_hull_meV_per_atom": 4, "cohesive_energy_eV_per_atom": 4.95, "band_gap_eV": 2.78, "gap_is_direct": false, "least_direct_gap_eV": 3.2, "density_g_per_cm3": 3.82, "volume_Å3_per_atom": 27.74, "magnetic_order": "none", "dimensions_of_bonding": 3, "is_polar": false, "nearest_neighbours_Å": {"Sr–S": 2.98, "Sr–Se": 3.07}, "neighbours": {"Sr1": "5 S (1 at 2.98 and 4 at 3.02 Å) and 1 Se at 3.07 Å [SrS₅Se octahedron]", "Sr2": "5 S at 2.99 to 3.04 Å and 1 Se at 3.07 Å [SrS₅Se octahedron]", "Se": "6 Sr at 3.07 Å", "S1": "6 Sr (2 at 2.98 and 4 at 3.03 Å)", "S2": "6 Sr at 3.02 Å", "S3": "6 Sr (2 at 2.99, 2 at 3.02 and 2 at 3.04 Å)"}, "lowest_mixture_of_other_formulas": [{"formula": "SrS", "space_group": "Fm-3m", "share_of_atoms": 0.833, "formation_energy_eV_per_atom": -2.489, "structure_is_from": "the Materials Project"}, {"formula": "SrSe", "space_group": "Fm-3m", "share_of_atoms": 0.167, "formation_energy_eV_per_atom": -2.388, "structure_is_from": "the Materials Project"}], "energy_above_that_mixture_meV_per_atom": 4}, "notes_on_the_results": {"notes": ["Through its 1 Se and 5 S, each Sr shares edges with 12 Sr, and corners with 6 Sr (Sr–S/Se–Sr 178 to 180°).", "The relaxed crystal is itself among the listed phases, one from Alexandria.", "No moments survive from a start with parallel spins.", "The band gap is indirect, from Γ to the zone-boundary point k = (0.5, 0.5, −0.5). The least direct gap lies at a point near k = (0, 0.89, 0). Here k is in the reciprocal axes of the conventional cell."]}, "run_times": {"relaxation_and_ground_state": ["The learned potential PET-MAD, first guess at the structure, which DFT may not use (12 atoms): 13 s on 4 vCPUs (Intel Xeon).", "r²SCAN+rVV10 single point (12 atoms, 3×3×3 k-mesh, spin-polarised): 11 s on 4 vCPUs (AMD EPYC).", "r²SCAN+rVV10 single point (12 atoms, 5×5×5 k-mesh): 10 s on 16 vCPUs (AMD EPYC).", "r²SCAN+rVV10 relaxation (12 atoms, 3×3×3 k-mesh, 5 steps): 8 s on 16 vCPUs (AMD EPYC).", "r²SCAN+rVV10 single point with band energies (12 atoms, 3×3×3 k-mesh, bands at 77 k-points): 11 s on 16 vCPUs (AMD EPYC).", "r²SCAN+rVV10 single point with band energies, 2 runs (12 atoms, 3×3×3 k-mesh): 12 s (bands at 18 k-points) and 13 s (bands at 17 k-points) on 4 vCPUs (AMD EPYC).", "Together these used 11 vCPU-minutes."]}}